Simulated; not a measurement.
{"reaction": "[Zn(H₂O)₆]²⁺ + C₂H₇NO ⇌ [Zn(C₂H₇NO)(H₂O)₄]²⁺ + 2 H₂O", "what": "Binding of C₂H₇NO, to give Zn(II) with 1 × ethanolamine, at a net charge of +2", "ligand": {"name": "ethanolamine", "as_a_neutral_molecule": "C₂H₇NO", "SMILES_without_its_movable_protons,_and_with_its_donors_numbered": "[NH2:1]CC[O-:2]"}, "about": "An equilibrium in water at 25 °C and infinite dilution, of the sort that decides what wet etches, cleans and polishes dissolve and keep in solution. A complex here has one central atom, and is given in its lowest form found, with whatever number of bound waters that has. Ions and ligands are crossed to fill series, so many of these species would really precipitate, polymerise or react further, or form too slowly to be seen, and none of that is considered.", "series": ["Binding of C₂H₇NO, to give M(II) with 1 × ethanolamine, at a net charge of +2", "Binding of L, with a charge of 0, to give Zn(II) with 1 × L, at a net charge of +2", "Binding of C₂H₇NO, to give Zn(II) with n × ethanolamine, at a net charge of +2"], "method": {"solvent": "There are two models of the water, both inside a continuum. The fuller one gives each solute 12 explicit outer waters, beyond any that are bound to its centre. The other has no outer waters. The continuum has no hydrogen bonds, and hydrates small or highly charged ions too weakly, so without outer waters a reaction that neutralises charge is often too favourable by many powers of ten.", "structures": "The learned potential OrbMol-v2, with a cheap continuum and corrections from DFT, searched the number of bound waters, the donors, the protons' places, the shape and the conformation. The lowest forms were then relaxed in B3LYP-D4 by PySCF, in C-PCM water with SMD's radii, with def2-SVP on H to F, def2-TZVP on heavier atoms (less the main groups' f functions), and diffuse functions on N, chalcogens and halogens. They were ranked by their free energy in ωB97M-V, the main method, less 8 kJ/mol for each bound water, which is our estimate of its gain from outer waters. The lowest was given outer waters, as were any close second and any likely form with one or two more bound waters, which may last only among outer ones. The lowest of those was then taken, by that method and the potential's vibrations, or by DFT's own where those were in doubt. It's used in every method. The model with no outer waters uses the form from which that cluster was begun, which needn't be its own lowest. Except under its clusters, a species is described below as it is with no outer waters.", "outer_waters": "The learned potential searched about 250 arrangements of the outer waters on that form, and B3LYP-D4 relaxed the whole of the likeliest cluster in which the solute keeps its protons and ligands. Its vibrations are from one-sided differences of DFT's forces, less the potential's estimate of their anharmonic error. A solute X has the chemical potential of X(H₂O)₁₂, less that of (H₂O)₁₂ at a twelfth of the liquid's concentration. One minimum so stands for the liquid's many arrangements. Bound waters may come off as it relaxes, which leaves more than 12 outer ones, and those further ones are subtracted at water's own chemical potential. The solute's conformation isn't searched again among the waters, so it may keep an inner hydrogen bond that they would really open. A free ligand, or an ion with only water's ligands, usually has the mean of two or three independent searches. Any CCSD(T) value with outer waters is ωB97M-V's, plus what CCSD(T) changes in the reaction without them, in which each proton is for this counted as H₃O⁺ less H₂O. There is none if a species has another form among the waters.", "free_energies": "All methods share the terms for nuclear motion: a rigid rotor with B3LYP-D4's unscaled harmonic vibrations, from differences of its forces, with Grimme's free-rotor entropy for modes under about 100 cm⁻¹. Small imaginary wavenumbers, which waters' nearly free turns often give, count as real. The terms include the spin's multiplicity and the symmetry number, which for a complex and its clusters is that of its donors on the nearest ideal polyhedron, halved if it's chiral and its ligand isn't. A linear complex has the whole molecule's, if that is larger. Other forms, conformers and orbital degeneracy aren't counted. Solutes are at 1 mol/L, and water is the pure liquid.", "energies": "Final energies are single points by PySCF, in the def2-TZVPD basis with density fitting, in SMD's continuum of water at 25 °C, with SMD18's radii for Br and I and at least 2 Å for each metal. Elements past Kr have def2's scalar-relativistic core potentials, and there is no other relativity, no spin–orbit coupling and no counterpoise correction. The second continuum is C-PCM, with 1.2 times the van der Waals radii (1.32 Å for H, and at least 2.4 Å for metals) and no surface tensions. The values in a vacuum are on the same structures. There most ions with two or more negative charges don't bind their last electrons, which only the basis holds in. CCSD(T) is a composite estimate of its basis limit in a vacuum, with ωB97M-V's solvation energy added: Hartree–Fock in quadruple zeta, MP2's correlation extrapolated from triple and quadruple zeta (both by PySCF), and Psi4's DLPNO-CCSD(T) less its local MP2 in triple zeta, with its normal cut-offs, but for a tight one on pairs and looser ones on triples. The bases are jun-cc-pV(n+d)Z for H, B to F and Al to Cl, cc-pwCVnZ for the d block, and aug-cc-pwCVnZ less its highest diffuse shell for the heavier p block, with core potentials from Cu on. The d block's outer cores and the heavier p block's d shells are correlated, and other cores are frozen. On 14 small reactions of ours, the local approximation was 0.014 eV (0.6% of their mean size) from canonical CCSD(T) on average, and at most 0.04 eV (3%), and bound every complex a little too weakly.", "water": "With outer waters, a water molecule's chemical potential is the step from (H₂O)₁₂ to (H₂O)₁₃, by the means of about 16 searches of each. Without them, it's that of one molecule in the continuum, at 55.34 mol/L.", "properties": "Charges, spins and Wiberg's bond orders are of ωB97M-V's orbitals in SMD, in intrinsic atomic orbitals that are built on the free atoms' Hartree–Fock orbitals. The frontier levels are that calculation's too, where the lowest empty one is often a diffuse state, and the dipole is about the centre of mass.", "tests": "Of 464 species that were searched again with twice the starts, 13 came out over 14 kJ/mol lower with outer waters, which is 2.5 powers of ten in a constant, and 13 as much higher. The largest fall was 25 kJ/mol. Of 925 searches of outer waters on ions that had several, 1 ended over 25 kJ/mol above their middle one, or the lower of two. Such a stray is left out, but wouldn't be noticed in a complex with a ligand, which nearly always has only one. In 189 reactions with no outer waters, ωB97M-V/def2-QZVPPD was 2.9 kJ/mol from the main method on average (4.2% of their free energies' mean size). In 189 reactions with no outer waters, ωB97M-V by Psi4 was 0.9 kJ/mol from the main method on average (1.3% of their free energies' mean size).", "runs": "The runs below include those on rival forms, whose warnings needn't apply to the forms that are used."}, "results": [{"model": "with 12 outer waters", "equation": "[Zn(H₂O)₆]²⁺ + C₂H₇NO ⇌ [Zn(C₂H₇NO)(H₂O)₄]²⁺ + 2 H₂O", "known_error": "Against 553 binding constants that were measured, or follow from measured constants, ωB97M-V's values with 12 outer waters were 2.5 powers of ten off on average (50% of their mean size), with a mean error of +1.8. The other methods' average misses were: PBE0-D3(BJ) 3.3, r²SCAN-D4 2.9, CCSD(T) 2.5 (on 131). Between like-charged cases that differ only in the ion or the ligand, the 2741 changes were off by 67% of their measured mean size, and 92% of the 1754 of a power of ten or more had the right sign. Within one oxidation state, the 2708 changes were off by 67% of their measured mean size, and 92% of the 1736 of a power of ten or more had the right sign. The check of ωB97M-V, whose marks were 2 powers of ten, 50% and 85%, was missed. For the 172 with a ligand that we class, like this one, as binding by two donors, the mean error was +2.3, with a standard deviation of 1.8. For the 78 with this case's charges, the mean error was +2.4, with a standard deviation of 1.8. For the 45 with this ion, the mean error was +2.7, with a standard deviation of 2.1. Too few have this ligand to give an error for those.", "scatter": "Independent searches of one solute's outer waters scatter by about 6 kJ/mol, which here is a standard deviation of about 1.3 in the value.", "log₁₀ K of binding": {"ωB97M-V": 5.8, "PBE0-D3(BJ)": 5.5, "r²SCAN-D4": 4.8, "CCSD(T)": 6.4}, "agreement": "The 4 methods agree in sign, and span 1.6, or 28% of ωB97M-V's value. They share the structures and the model of the water, whose errors aren't in that spread."}, {"model": "with no outer waters", "equation": "[Zn(H₂O)₆]²⁺ + C₂H₇NO ⇌ [Zn(C₂H₇NO)(H₂O)₄]²⁺ + 2 H₂O", "known_error": "Against 553 binding constants that were measured, or follow from measured constants, ωB97M-V's values with no outer waters were 9.3 powers of ten off on average (185% of their mean size), with a mean error of +9.3. The other methods' average misses were: PBE0-D3(BJ) 10.0, r²SCAN-D4 10.1, LC-ωPBE-D3(BJ) 10.4, CCSD(T) 9.1 (on 188). Between like-charged cases that differ only in the ion or the ligand, the 2741 changes were off by 121% of their measured mean size, and 93% of the 1754 of a power of ten or more had the right sign. Within one oxidation state, the 2708 changes were off by 120% of their measured mean size, and 93% of the 1736 of a power of ten or more had the right sign. The check of ωB97M-V, whose marks were 2 powers of ten, 50% and 85%, was missed. For the 172 with a ligand that we class, like this one, as binding by two donors, the mean error was +9.8, with a standard deviation of 4.6. For the 78 with this case's charges, the mean error was +4.3, with a standard deviation of 3.5. For the 45 with this ion, the mean error was +8.0, with a standard deviation of 5.3. Too few have this ligand to give an error for those.", "log₁₀ K of binding": {"ωB97M-V": 6.6, "PBE0-D3(BJ)": 7.1, "r²SCAN-D4": 6.3, "LC-ωPBE-D3(BJ)": 8.2, "CCSD(T)": 7.2}, "agreement": "The 5 methods agree in sign, and span 1.9, or 29% of ωB97M-V's value. They share the structures and the model of the water, whose errors aren't in that spread.", "in_another_continuum": {"ωB97M-V in C-PCM": 7.8}}], "free_energy's_parts_kJ_per_mol": {"ωB97M-V energy in a vacuum": -63.2, "ωB97M-V SMD solvation": 31.8, "B3LYP-D4 nuclear motion, with spin and symmetry": -6.5, "total with no outer waters": -37.9, "ωB97M-V change to the model with outer waters": 4.9, "total with 12 outer waters": -33.1}, "species": [{"species": "[Zn(H₂O)₆]²⁺", "spin": "singlet", "coordination_number": 6, "shape": "octahedral", "bonds_to_the_centre": [{"donor": "H₂O", "B3LYP-D4_lengths_Å": [2.12, 2.12, 2.121, 2.125, 2.128, 2.128], "ωB97M-V_bond_orders": [0.11, 0.11, 0.11, 0.11, 0.11, 0.11]}], "ωB97M-V_charges_e": {"Zn": 1.58, "H₂O, on average": 0.07}, "most_positive_proton": {"on": "O", "ωB97M-V_charge_e": 0.436, "B3LYP-D4_bond_length_Å": 0.971}, "ωB97M-V_levels_eV": {"highest filled": -12.048, "lowest empty": 0.319}, "ωB97M-V_dipole_D": 6.14, "ωB97M-V_SMD_solvation_energy_kJ_per_mol": -912.2, "CCSD_T1_diagnostic": 0.0096, "B3LYP-D4_zero_point_energy_kJ_per_mol": 382.4, "B3LYP-D4_symmetric_stretch_of_the_bonds_to_the_centre_cm⁻¹": 347, "symmetry_number": 24, "searched": {"relaxations by the learned potential": 264, "constitutions ranked by DFT": 9, "forms that DFT began to relax": 6}, "other_forms": [{"form": "[Zn(H₂O)₅]²⁺", "spin": "singlet", "shape": "trigonal bipyramidal", "donors": {"H₂O": 5}, "free_energy_above_it_with_no_outer_waters_kJ_per_mol": {"ωB97M-V": 15.4, "PBE0-D3(BJ)": 12.4, "r²SCAN-D4": 18.5, "LC-ωPBE-D3(BJ)": 10.0}}], "its_clusters_with_outer_waters": [{"hydrogen_bonds_given_to_the_outer_waters": 12, "hydrogen_bonds_taken_from_them": 5, "ωB97M-V_charge_on_them_e": 0.56, "B3LYP-D4_bonds_to_the_centre_Å": {"H₂O": [2.102, 2.126, 2.15, 2.161, 2.169, 2.171]}, "ωB97M-V_chemical_potential_less_that_with_no_outer_waters_kJ_per_mol": -14.2}, {"hydrogen_bonds_given_to_the_outer_waters": 12, "hydrogen_bonds_taken_from_them": 5, "ωB97M-V_charge_on_them_e": 0.54, "B3LYP-D4_bonds_to_the_centre_Å": {"H₂O": [2.125, 2.137, 2.139, 2.141, 2.162, 2.184]}, "ωB97M-V_chemical_potential_less_that_with_no_outer_waters_kJ_per_mol": -15.3}, {"hydrogen_bonds_given_to_the_outer_waters": 11, "hydrogen_bonds_taken_from_them": 4, "ωB97M-V_charge_on_them_e": 0.56, "B3LYP-D4_bonds_to_the_centre_Å": {"H₂O": [2.119, 2.123, 2.126, 2.138, 2.162, 2.198]}, "ωB97M-V_chemical_potential_less_that_with_no_outer_waters_kJ_per_mol": -17.9}]}, {"species": "C₂H₇NO", "spin": "singlet", "the_ligands'_movable_protons_are_on": {"alcohol O": 1}, "most_positive_proton": {"on": "O", "ωB97M-V_charge_e": 0.397, "B3LYP-D4_bond_length_Å": 0.97}, "ωB97M-V_most_negative_donor's_charge_e": -0.72, "ωB97M-V_levels_eV": {"highest filled": -9.259, "lowest empty": 1.244}, "ωB97M-V_dipole_D": 1.69, "ωB97M-V_SMD_solvation_energy_kJ_per_mol": -39.8, "CCSD_T1_diagnostic": 0.0097, "B3LYP-D4_zero_point_energy_kJ_per_mol": 255.5, "symmetry_number": 1, "searched": {"relaxations by the learned potential": 132, "constitutions ranked by DFT": 2, "forms that DFT began to relax": 4}, "its_clusters_with_outer_waters": [{"hydrogen_bonds_given_to_the_outer_waters": 1, "hydrogen_bonds_taken_from_them": 3, "ωB97M-V_charge_on_them_e": -0.17, "ωB97M-V_chemical_potential_less_that_with_no_outer_waters_kJ_per_mol": 5.1}, {"hydrogen_bonds_given_to_the_outer_waters": 2, "hydrogen_bonds_taken_from_them": 3, "ωB97M-V_charge_on_them_e": -0.16, "ωB97M-V_chemical_potential_less_that_with_no_outer_waters_kJ_per_mol": 7.3}, {"hydrogen_bonds_given_to_the_outer_waters": 1, "hydrogen_bonds_taken_from_them": 2, "ωB97M-V_charge_on_them_e": -0.12, "ωB97M-V_chemical_potential_less_that_with_no_outer_waters_kJ_per_mol": 11.8}]}, {"species": "[Zn(C₂H₇NO)(H₂O)₄]²⁺", "spin": "singlet", "coordination_number": 6, "shape": "octahedral", "opposite_each_other": ["H₂O and H₂O", "H₂O and alcohol OH of C₂H₇NO", "H₂O and amine N of C₂H₇NO"], "bonds_to_the_centre": [{"donor": "amine N of C₂H₇NO", "B3LYP-D4_lengths_Å": [2.093], "ωB97M-V_bond_orders": [0.17]}, {"donor": "alcohol OH of C₂H₇NO", "B3LYP-D4_lengths_Å": [2.189], "ωB97M-V_bond_orders": [0.09]}, {"donor": "H₂O", "B3LYP-D4_lengths_Å": [2.125, 2.129, 2.162, 2.167], "ωB97M-V_bond_orders": [0.12, 0.11, 0.1, 0.1]}], "ωB97M-V_charges_e": {"Zn": 1.55, "C₂H₇NO": 0.18, "H₂O, on average": 0.07}, "the_ligands'_movable_protons_are_on": {"alcohol O, bound to the centre": 1}, "most_positive_proton": {"on": "O", "ωB97M-V_charge_e": 0.436, "B3LYP-D4_bond_length_Å": 0.971}, "ωB97M-V_levels_eV": {"highest filled": -10.815, "lowest empty": 0.372}, "ωB97M-V_dipole_D": 5.8, "ωB97M-V_SMD_solvation_energy_kJ_per_mol": -858.6, "CCSD_T1_diagnostic": 0.0098, "B3LYP-D4_zero_point_energy_kJ_per_mol": 520.4, "symmetry_number": 1, "searched": {"relaxations by the learned potential": 528, "constitutions ranked by DFT": 52, "forms that DFT began to relax": 10}, "other_forms": [{"form": "[Zn(C₂H₇NO)(H₂O)₅]²⁺", "spin": "singlet", "shape": "octahedral", "donors": {"amine N of C₂H₇NO": 1, "H₂O": 5}, "the_ligands'_movable_protons_are_on": {"alcohol O": 1}, "free_energy_above_it_with_no_outer_waters_kJ_per_mol": {"ωB97M-V": 20.4, "PBE0-D3(BJ)": 18.5, "r²SCAN-D4": 16.6, "LC-ωPBE-D3(BJ)": 25.1}}, {"form": "[Zn(C₂H₇NO)(H₂O)₃]²⁺", "spin": "singlet", "shape": "trigonal bipyramidal", "donors": {"amine N of C₂H₇NO": 1, "alcohol OH of C₂H₇NO": 1, "H₂O": 3}, "the_ligands'_movable_protons_are_on": {"alcohol O, bound to the centre": 1}, "free_energy_above_it_with_no_outer_waters_kJ_per_mol": {"ωB97M-V": 9.6, "PBE0-D3(BJ)": 6.0, "r²SCAN-D4": 12.2, "LC-ωPBE-D3(BJ)": 3.5}}], "B3LYP-D4_harmonic_wavenumbers_cm⁻¹": "68i 30i 41 64 74 85 91 118 119 126 134 144 154 198 218 243 281 288 312 334 383 399 409 414 426 445 521 526 536 543 568 630 872 892 1001 1018 1072 1092 1173 1227 1287 1324 1391 1438 1454 1471 1572 1578 1583 1584 1585 3050 3067 3114 3128 3482 3552 3746 3747 3748 3751 3780 3821 3824 3824 3828", "B3LYP-D4_atoms_Å": "Zn 0.000 0.000 0.000; N -1.235 -0.676 -1.549; C -0.590 -1.833 -2.209; C 0.888 -1.553 -2.406; O 1.434 -1.223 -1.114; H -1.387 0.078 -2.225; H -2.159 -0.938 -1.199; H -0.718 -2.709 -1.556; H -1.052 -2.060 -3.182; H 1.039 -0.706 -3.094; H 1.395 -2.442 -2.812; O 1.479 0.484 1.447; O 0.624 1.774 -1.076; O -1.448 1.141 1.065; O -0.482 -1.698 1.248; H 2.331 -0.867 -1.207; H 2.216 1.018 1.105; H 1.892 -0.285 1.874; H 1.483 1.685 -1.521; H 0.703 2.571 -0.527; H -2.049 1.658 0.504; H -1.075 1.777 1.698; H -0.679 -1.478 2.173; H 0.218 -2.370 1.289", "forms_compared_with_outer_waters": {"about": "Each is from its own search, and as DFT left it. Their free energies are by ωB97M-V and the learned potential's vibrations, and are unsure by about 10 kJ/mol. ", "forms": [{"form": "[Zn(C₂H₇NO)(H₂O)₄]²⁺", "spin": "singlet", "shape": "octahedral", "donors": {"amine N of C₂H₇NO": 1, "alcohol OH of C₂H₇NO": 1, "H₂O": 4}, "the_ligands'_movable_protons_are_on": {"alcohol O, bound to the centre": 1}, "free_energy_kJ_per_mol": 0}, {"form": "[Zn(C₂H₇NO)(H₂O)₅]²⁺", "spin": "singlet", "shape": "octahedral", "donors": {"amine N of C₂H₇NO": 1, "H₂O": 5}, "the_ligands'_movable_protons_are_on": {"alcohol O": 1}, "free_energy_kJ_per_mol": 16}]}, "its_clusters_with_outer_waters": [{"hydrogen_bonds_given_to_the_outer_waters": 10, "hydrogen_bonds_taken_from_them": 4, "ωB97M-V_charge_on_them_e": 0.44, "B3LYP-D4_bonds_to_the_centre_Å": {"amine N of C₂H₇NO": [2.098], "alcohol OH of C₂H₇NO": [2.316], "H₂O": [2.078, 2.118, 2.167, 2.192]}, "ωB97M-V_chemical_potential_less_that_with_no_outer_waters_kJ_per_mol": -21.0}], "the_first_cluster's_B3LYP-D4_atoms_Å": "Zn 0.000 0.000 0.000; N -1.172 -0.747 -1.571; C -0.490 -1.862 -2.257; C 0.966 -1.505 -2.497; O 1.560 -1.193 -1.227; H -1.369 0.008 -2.234; H -2.077 -1.053 -1.207; H -0.551 -2.750 -1.610; H -0.969 -2.108 -3.218; H 1.046 -0.628 -3.159; H 1.492 -2.351 -2.965; O 1.516 0.374 1.371; O 0.688 1.770 -1.096; O -1.555 1.172 0.831; O -0.520 -1.647 1.308; H 2.316 -0.569 -1.355; H 2.256 0.984 1.141; H 1.918 -0.383 1.865; H 1.597 1.585 -1.424; H 0.782 2.499 -0.434; H -2.002 1.808 0.206; H -1.250 1.691 1.614; H -0.436 -1.313 2.234; H 0.157 -2.351 1.197; O -0.495 -0.381 3.767; H -1.439 -0.503 4.048; H 0.047 -0.736 4.488; O -2.855 2.733 -0.919; H -2.833 3.680 -0.714; H -2.322 2.632 -1.746; O -1.202 2.174 -3.015; H -0.420 2.108 -2.416; H -0.985 2.863 -3.660; O -0.418 2.281 3.038; H -0.343 1.369 3.413; H -0.964 2.782 3.662; O 5.370 2.552 2.708; H 5.024 2.454 3.609; H 5.790 3.427 2.705; O 1.655 -3.202 0.624; H 1.745 -4.104 0.283; H 1.747 -2.593 -0.147; O -3.156 -0.733 4.183; H -3.336 -0.772 3.210; H -3.627 0.054 4.498; O 3.446 2.231 0.772; H 2.750 2.916 0.871; H 4.116 2.388 1.479; O -3.312 -0.890 1.437; H -2.804 -0.073 1.226; H -2.626 -1.575 1.336; O 2.615 -1.727 2.712; H 2.416 -2.403 2.023; H 3.582 -1.674 2.746; O 1.008 3.554 0.957; H 0.748 4.487 0.919; H 0.537 3.171 1.731; O 3.267 0.882 -1.556; H 3.913 1.080 -2.250; H 3.547 1.377 -0.747"}], "run_times": ["a search by a learned potential (OrbMol-v2, with a cheap continuum), with single points by B3LYP-D4 in C-PCM water in PySCF, 4 runs (3 to 27 atoms): 18 to 570 s each on 8 vCPUs (AMD EPYC).", "relaxation of the likeliest forms by B3LYP-D4 in C-PCM water, in PySCF, 3 runs (19 to 27 atoms): 125 to 574 s each on 8 vCPUs (AMD EPYC).", "a search by a learned potential (OrbMol-v2, with a cheap continuum), with single points and forces by B3LYP-D4 in C-PCM water in PySCF, 3 runs (19 to 27 atoms): 164 to 536 s each on 8 vCPUs (AMD EPYC).", "relaxation of the likeliest forms by B3LYP-D4 in C-PCM water, in PySCF, 2 runs (3 to 11 atoms): 17 to 141 s each on 4 vCPUs (AMD EPYC, Intel Xeon).", "vibrations by B3LYP-D4 in C-PCM water, in PySCF, 2 runs (3 to 11 atoms): 5 to 93 s each on 4 vCPUs (AMD EPYC).", "def2-TZVPD single points in PySCF, in four functionals in SMD water, and in ωB97M-V also in C-PCM and a vacuum, 12 runs (3 to 27 atoms): 11 to 930 s each on 4 vCPUs (AMD EPYC, Intel Xeon).", "vibrations by B3LYP-D4 in C-PCM water, in PySCF, 5 runs (16 to 27 atoms): 155 to 678 s each on 16 vCPUs (AMD EPYC).", "a search of outer waters by a learned potential (OrbMol-v2, with a cheap continuum), 8 runs (47 to 63 atoms): 714 to 1,187 s each on 32 vCPUs (AMD EPYC).", "relaxation with outer waters by B3LYP-D4 in C-PCM water, in PySCF, 8 runs (47 to 63 atoms): 538 to 1,539 s each on 16 vCPUs (AMD EPYC, Intel Xeon).", "vibrations with outer waters by B3LYP-D4 in C-PCM water, in PySCF, 12 runs (47 to 60 atoms): 1,372 to 2,474 s each on 32 vCPUs (AMD EPYC, Intel Xeon).", "def2-TZVPD single points in PySCF, in three functionals in SMD water, 6 runs (47 to 55 atoms): 525 to 1,275 s each on 16 vCPUs (AMD EPYC, Intel Xeon).", "def2-TZVPD single points in PySCF, in three functionals in SMD water, 2 runs (60 to 63 atoms): 879 to 917 s each on 32 vCPUs (AMD EPYC)."]}